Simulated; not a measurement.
{"step": "star-C4* → CCC* + C*", "abbreviations": {"star-C4": "three bare carbon atoms around a fourth, C4"}, "face": "MnP-type RhSi(011)", "about": "Part of a survey of atoms and small clusters of C, B, Si and P, some with N or O, which a precursor or co-reactant might leave in the thermal atomic layer deposition of RhSi on itself. The slab was cut from the crystal at rev-vdW-DF2's lattice (a = 5.570, b = 3.107, c = 6.393 Å), and is 7.0 Å thick, with its lowest 50% of atoms held and Si outermost. In rev-vdW-DF2 it had the lowest surface energy of 38 endings of 9 low-index faces that aren't polar, each in its smallest cell, at chemical potentials midway between those of the film's equilibria with its two neighbouring solids. In rev-vdW-DF2's tests of this slab with Cl, CO and an adatom, a finer k-mesh than the energies' moved an energy of adsorption by up to 0.02 eV (1.2%), and more held layers by 0.05 eV (3.8%), where the percentages are of those energies' mean size. The film is taken to be this form of the crystal, though it may grow in another, or be amorphous.", "method": "Plane-wave PAW DFT in our DFT code. rev-vdW-DF2 made the structures and vibrations, from starts that learned potentials proposed, and r²SCAN+rVV10, optB88-vdW and RPBE are single points on those structures. optB88-vdW is close kin to rev-vdW-DF2, so their agreement shows little, and RPBE has no dispersion, so it binds large fragments too weakly. A star marks what is adsorbed. Each fragment is alone in its cell on a clean face, where a film that grows is crowded and rough. Energies are electronic, with no zero-point energy unless they say so. The slab is Rh48Si48, with its lowest 48 atoms held, in a cell of 1.58 nm² by 22.5 Å, with a dipole correction. Its k-mesh is 2×2 shifted for structures and 2×2 shifted for energies, which are extrapolated from a Gaussian smearing of 0.2 eV. Each energy had a search for lower electronic states. rev-vdW-DF2's also tested for a magnet, and the other methods have spin only where it found one. Wavenumbers are with the slab held still, so by the reduced mass the stretch of a bond to one of its atoms is too low, by up to about half where that atom is much the lighter. Reactants and products are each at their lowest found, and apart, from runs that aren't among those timed here. Atoms count as bonded within 1.22 times the sum of their covalent radii plus 0.1 Å, and hollows of different stacking aren't told apart.", "search": "The learned potential PET-MAD began 18 scans and 40 guesses with the bonds half made, and refined the lowest, which it also tried at 24 other places. Another learned potential climbed from 32 copies of the lowest tops. DFT tried 3 of the lowest paths, and a lower one may exist. Moves between sites and conformers are taken to be faster than the step. One calculator jumped between all these structures, which is the likely cause of any warning on its trajectory's energy.", "known_errors": ["Against 15 barriers of small molecules on Ru, Rh, Ir and NiAl, derived from measurements (three are those of functionals that match molecular beams, one of them RPBE), the mean absolute error was 0.41 eV (46% of the mean size) in rev-vdW-DF2, 0.50 (55%) in r²SCAN+rVV10, 0.35 (39%) in optB88-vdW and 0.16 (18%) in RPBE. On average rev-vdW-DF2 put the 7 from the gas 0.56 eV (77%) too low, the 5 splittings on the surface 0.29 eV (31%) too low and the 3 recombinations 0.28 eV (22%) too high. In rev-vdW-DF2, 29 differences between them of over 0.2 eV (0.87 on average) were 58% off, and 86% had the right sign. So rev-vdW-DF2 missed our pass mark (0.2 eV and 25%, with differences under 50% off and 85% right in sign). RPBE met it. Trends between faces are barely tested. No measured case had a halogen, a precursor or a large ligand, or was on Mo or a silicide.", "No measured case had B, Si, P, a bare cluster or a C–C scission, and the error in an energy of formation grows with each atom.", "A random 162 steps were searched again on PET-MAD alone, about three times as hard and from another seed. In rev-vdW-DF2 its top was over 0.1 eV lower (about 14% of a typical barrier) in 24, and that much higher in 11. Only 10 of the lower ones were converged saddles that lead to the products, and those were at most 0.5 eV lower.", "As a test of the program alone, VASP made r²SCAN+rVV10 single points on the same structures for 1099 steps of smaller fragments without spin. Its barriers differed from our DFT code's by a mean 0.004 eV (0.6% of their mean size), and by at most 0.03."], "outcome": "The top is a saddle that was converged on DFT's forces, with a negative curvature along its mode. DFT relaxations from its two sides gave the structures before and after it. Those could stop at 0.05 eV/Å, so either may be a shelf and no true minimum.", "top_above_the_reactants_eV": {"rev-vdW-DF2": 1.0, "r²SCAN+rVV10": 1.04, "optB88-vdW": 0.92, "RPBE": 0.94, "range": "0.12 eV, 12% of their mean size (0.12 eV without RPBE)"}, "reaction_energy_eV": {"rev-vdW-DF2": -0.29, "r²SCAN+rVV10": -0.47, "optB88-vdW": -0.4, "RPBE": -0.43, "range": "0.18 eV, 45% of their mean size (0.18 eV without RPBE)", "signs": "agree"}, "rates": {"about": "By transition-state theory, at kT/h over the highest in free energy of the top and the two sides, with no tunnelling, diffusion or count of equivalent paths. Where two fragments meet, a constant is per site, and is to be multiplied by both coverages. The adsorbate's atoms vibrate harmonically on a rigid slab, with imaginary modes and those under 50 cm⁻¹ raised to that, which understates the entropy of what is loosely bound.", "°C": [200, 300, 400], "forward": {"rev-vdW-DF2_zero_point_change_to_the_top_eV": -0.06, "rev-vdW-DF2_prefactor_over_the_top_at_300_°C_per_s": "1.4e+13", "log10_rate_constant_per_s": {"rev-vdW-DF2": [3.1, 4.9, 6.2], "r²SCAN+rVV10": [2.7, 4.6, 5.9], "optB88-vdW": [4.0, 5.7, 6.8], "RPBE": [3.7, 5.4, 6.6], "range": [1.3, 1.1, 0.9], "range_without_RPBE": [1.3, 1.1, 0.9]}}, "backward": {"rev-vdW-DF2_zero_point_change_to_the_top_eV": -0.04, "rev-vdW-DF2_prefactor_over_the_top_at_300_°C_per_s": "5.3e+12", "log10_rate_constant_per_s": {"rev-vdW-DF2": [-0.6, 1.7, 3.4], "r²SCAN+rVV10": [-2.9, -0.2, 1.8], "optB88-vdW": [-0.9, 1.5, 3.2], "RPBE": [-1.6, 0.9, 2.7], "range": [2.3, 1.9, 1.6], "range_without_RPBE": [2.3, 1.9, 1.6]}}}, "in_rev-vdW-DF2": {"apart": {"star-C4*": "C to 2 Rh and 1 Si; C to 2 Rh; C to 1 Rh and 1 Si", "C*": "C to 2 Rh and 2 Si", "CCC*": "C to 2 Rh and 1 Si; C to 1 Rh; C to 1 Rh and 1 Si"}, "along_the_path": {"before": {"eV_against_the_top_on_the_structures_mesh": -0.68, "parting_C1–C2_Å": 1.48, "bonded": "C to 2 Rh and 1 Si (×2); C to 1 Rh; C to 1 Rh and 1 Si"}, "top": {"eV_against_the_top_on_the_structures_mesh": 0.0, "parting_C1–C2_Å": 2.03, "bonded": "C to 2 Rh and 2 Si; C to 1 Rh; C to 1 Rh and 1 Si; C to 2 Rh and 1 Si"}, "after": {"eV_against_the_top_on_the_structures_mesh": -0.66, "parting_C1–C2_Å": 3.14, "bonded": "C to 2 Rh and 2 Si; C to 1 Rh and 1 Si; C to 2 Rh and 1 Si"}}, "at_the_top": {"bonds_to_the_slab_Å": {"C1–Si(s)": [1.87, 2.1], "C1–Rh(s)": [2.08, 2.14], "C2–Rh(s)": [2.47], "C3–Si(s)": [1.85], "C3–Rh(s)": [2.1], "C4–Si(s)": [1.85], "C4–Rh(s)": [2.16, 2.2]}, "own_bonds_Å": {"C2–C3": 1.35, "C2–C4": 1.38}, "bader_charge_e": -3.01, "bader_charges_e": {"C1": -1.29, "C2": -0.08, "C3": -0.78, "C4": -0.85}, "work_function_eV": {"clean": 4.84, "with_it": 4.99}, "d_band_centre_of_the_bonded_atoms_when_clean_eV": -2.07, "largest_move_of_a_slab_atom_Å": 0.38, "wavenumbers_cm-1": "468i 275 305 361 392 439 468 498 528 641 1140 1465", "structure_Å": "C1 0.00 0.00 0.42; C2 1.27 1.36 1.24; C3 2.44 0.70 1.20; C4 0.70 2.57 0.90; Si(s) -0.25 -0.96 -1.43; Rh(s) 0.12 1.58 -0.93; Rh(s) 1.91 -0.58 -0.37; Si(s) -1.86 0.18 0.27; Si(s) 4.05 0.68 0.28; Rh(s) 1.69 3.94 -0.50; Si(s) -0.68 3.68 0.37"}}, "run_times": ["a search for a fragment's poses with the learned potential PET-MAD (100 atoms): 610 s on 16 vCPUs (Intel Xeon).", "a search for a step's saddles with the learned potential PET-MAD (100 atoms): 1,218 s on 16 vCPUs (Intel Xeon).", "rev-vdW-DF2 search for a saddle and its ends in our DFT code, with the learned potential PET-MAD choosing the steps, 2 runs (100 atoms): 518 to 877 s each on 16 vCPUs (Intel Xeon).", "rev-vdW-DF2 relaxation of a slab in our DFT code (96 atoms): 34 s on 16 vCPUs (AMD EPYC).", "rev-vdW-DF2 single point on a slab in our DFT code, with a search for lower electronic states, 3 runs (96 to 100 atoms): 20 to 309 s each on 16 vCPUs (AMD EPYC).", "r²SCAN+rVV10 single point on a slab in our DFT code, with a search for lower electronic states, 2 runs (96 to 100 atoms): 98 to 169 s each on 16 vCPUs (AMD EPYC).", "optB88-vdW single point on a slab in our DFT code, with a search for lower electronic states, 2 runs (96 to 100 atoms): 34 to 80 s each on 16 vCPUs (AMD EPYC, Intel Xeon).", "RPBE single point on a slab in our DFT code, with a search for lower electronic states, 2 runs (96 to 100 atoms): 19 to 34 s each on 16 vCPUs (AMD EPYC).", "searches for saddles and their ends with a learned potential, and not DFT (100 atoms): 8 s on one shared H100.", "rev-vdW-DF2 force constants of an adsorbate by finite differences in our DFT code (100 atoms): 2,078 s on 16 vCPUs (Intel Xeon)."]}